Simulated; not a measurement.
{"material": "amorphous SiO₂/largely crystalline HfO₂ with an oxide layer of 50% Al and 50% La", "family": "dipole layers between amorphous silica and largely crystalline hafnia", "design": {"dopant": "Al", "codopant": "La", "share": 50}, "added_cations_1e14_per_cm2": {"Al": 3.63, "La": 3.63}, "method": "Learned potentials made this structure. NEP89 quenched the two films, and PET-MAD relaxed them, and then, with every mass set to 25 u, melted the middle of the stack at 5000 K, held it at 3200 K for 4.5 ps, cooled it to 1400 K in 9 ps and then to 100 K, and relaxed it. r²SCAN at 500 eV (PAW, Γ point, dipole correction) then relaxed it for up to 12 steps, towards 0.12 eV/Å. Atoms tagged 0 stayed where the potentials put them, and those tagged 2 moved as one body. The undoped stacks' and crystalline oxides' values were calculated beforehand in the DFT code, with the same PAW files. A threshold shift is the vacuum step of a blank, which is the same stack with a layer of HfO₂, less this stack's.", "check_against_measurements": "This method missed its check: for six elements, differences between mean shifts were 0.32 V off, where 0.25 was allowed and predicting no change gives 0.44. That supports a large change's direction, and not its size. The other quantities are unchecked. Measured with Al alone, in other stacks: +40 mV for each 10¹⁴/cm² (Suarez-Segovia et al., IEEE Electron Device Letters), and +0.12 V for 0.56 nm of its oxide (Zheng et al., IEEE Transactions on Electron Devices, 2022).", "limits": "There is no silicon channel, gate metal or fixed charge, and the layer was put at the interface by hand. The potentials have no explicit long-range electrostatics. PET-MAD's energies favour large dipoles more than r²SCAN's do, so it probably exaggerates differences between layers. The slab's free faces can set its gap. The melt's height is fixed by an assumed volume for each oxide, which the added thickness mostly repeats.", "note": "This is one small glass. Its step scatters from glass to glass by 0.6 to 1.2 V, depending on the layer, so only the mean of many is a prediction. A state's shares are as the DFT code divides it among the atoms, and another division would give other shares.", "zero_of_the_shifts": "The blank only adds HfO₂ to HfO₂, which should shift nothing, yet its vacuum step lies 0.26 ± 0.05 V from that of the stack with no layer, for an unknown cause. So the zero of these shifts is unsure by about that much, and those from the blank were mostly more negative than the measured ones.", "threshold_shift_of_all_cells_V": {"mean": -0.405, "standard_error": 0.08, "cells": 128, "mean_from_the_stack_with_no_layer": -0.14}, "r2SCAN": {"vacuum_step_hafnia_less_silica_eV": -0.792, "slab_gap_eV": 4.146, "highest_filled_state_shares": {"O": 0.94, "Si": 0.0, "Hf": 0.02, "La": 0.01, "Al": 0.02}, "lowest_empty_state_shares": {"O": 0.4, "Si": 0.0, "Hf": 0.6, "La": 0.0, "Al": 0.0}, "threshold_shift_V": -0.206, "largest_force_left_eV_per_angstrom": 0.111, "dopants": {"Al": {"effective_coordination_number": 4.11, "oxygen_bond_angstrom": 1.78, "share_of_its_oxygens_on_Si": 0.13, "share_of_its_oxygens_on_Hf": 0.67}, "La": {"effective_coordination_number": 4.56, "oxygen_bond_angstrom": 2.392, "share_of_its_oxygens_on_Si": 0.29, "share_of_its_oxygens_on_Hf": 0.59}}, "Si_O_Si_bridges": 45, "oxygens_on_one_Si": 6, "O_O_bonds": 0}, "structure_from_the_learned_potentials": {"cell_angstrom": [10.5, 10.5, 29.0], "elements": "O O Si Si Si Si O Si O O O Si O O O O O O O O Si Si Si Si O O O O O O O Si O O O O O O Si O Si O O O Si Si Si Si O O Si Si Si O O O Si O O O O O O Si Si Si O O O O O O Hf O O O Hf O Hf O O Hf Hf O Hf O O O O Hf O Hf Hf O O O O O O O O O O O O O O O O Hf O O Hf Hf O Hf O O O O Hf Hf Hf O Hf Hf Hf Hf O O O O O O Hf O O O O Hf Hf O O Hf La O O Al O Al La O Al O Al O O La O O O O O La", "tags": "01000011111001110101001001000010001001101101101111101111101100010011000011211122222122212221112211222121211111121222211212121221121122211211212111111111111111111111", "positions_angstrom": [[1.488, 1.186, 7.0], [3.813, 1.351, 10.094], [5.208, 3.607, 6.344], [2.001, 6.512, 8.565], [0.108, 1.765, 7.695], [2.524, 10.424, 6.774], [0.163, 3.874, 11.262], [8.445, 0.976, 12.122], [4.653, 2.431, 12.177], [2.084, 8.78, 13.824], [7.389, 2.185, 11.823], [10.142, 4.735, 7.995], [2.964, 9.984, 8.293], [9.91, 8.927, 9.955], [3.417, 0.01, 12.349], [8.6, 0.873, 13.716], [0.076, 7.246, 5.201], [9.633, 8.014, 12.422], [6.92, 10.474, 6.213], [2.011, 9.359, 16.234], [5.449, 0.636, 6.547], [6.545, 5.991, 6.486], [4.147, 7.547, 10.322], [3.738, 6.014, 6.209], [5.057, 3.62, 7.961], [6.083, 3.808, 10.305], [7.717, 6.801, 5.73], [5.443, 2.107, 5.868], [2.614, 6.814, 5.377], [1.752, 9.341, 5.843], [2.605, 7.252, 9.84], [5.653, 4.68, 9.024], [9.348, 0.839, 7.186], [1.266, 7.563, 7.569], [4.601, 9.118, 9.897], [9.539, 5.99, 7.174], [3.376, 6.123, 7.794], [3.847, 7.814, 11.977], [9.835, 5.17, 10.762], [9.103, 8.836, 6.316], [2.1, 8.056, 15.292], [0.405, 1.919, 9.307], [10.342, 3.314, 7.214], [9.948, 1.375, 11.629], [6.107, 3.166, 11.828], [9.23, 7.217, 6.13], [3.44, 1.487, 11.664], [8.21, 7.163, 12.157], [4.914, 6.1, 10.053], [9.205, 4.677, 9.334], [0.504, 2.321, 10.897], [4.172, 0.146, 9.172], [2.775, 9.009, 12.39], [8.675, 5.587, 11.82], [0.265, 6.526, 10.669], [1.477, 8.946, 11.424], [0.144, 8.099, 11.136], [7.96, 9.428, 8.41], [1.944, 2.083, 11.622], [7.942, 10.331, 11.063], [6.523, 4.466, 5.918], [3.907, 4.44, 5.782], [3.986, 0.092, 6.027], [8.294, 9.155, 9.994], [1.427, 7.761, 5.952], [8.323, 10.082, 6.984], [6.342, 4.162, 13.056], [7.66, 7.807, 10.716], [5.176, 6.732, 6.019], [1.083, 5.178, 8.605], [6.45, 5.825, 8.137], [5.37, 0.556, 8.166], [7.563, 1.752, 19.622], [4.061, 5.994, 17.971], [7.487, 4.385, 21.977], [1.8, 4.333, 16.506], [5.932, 9.636, 17.686], [7.32, 5.924, 17.974], [7.488, 8.166, 23.356], [0.492, 6.919, 21.774], [3.987, 4.391, 21.986], [5.738, 5.502, 22.26], [3.986, 8.169, 23.362], [9.129, 5.658, 20.0], [5.738, 0.257, 22.268], [0.487, 4.39, 21.986], [9.237, 1.62, 23.748], [4.3, 3.533, 18.774], [2.236, 1.625, 23.756], [3.987, 2.921, 23.38], [5.738, 1.622, 23.746], [0.463, 7.1, 19.671], [7.431, 7.137, 19.643], [2.308, 5.712, 20.115], [2.238, 9.317, 23.793], [2.237, 4.069, 23.799], [2.669, 4.224, 13.913], [0.51, 0.514, 18.003], [9.234, 4.065, 23.798], [0.49, 9.644, 21.976], [3.98, 1.672, 21.793], [5.721, 5.937, 20.206], [2.236, 6.875, 23.739], [3.483, 0.844, 17.95], [7.486, 1.667, 21.791], [9.483, 2.853, 19.054], [5.346, 0.329, 16.273], [7.014, 3.521, 18.982], [7.707, 8.428, 17.966], [5.77, 4.241, 17.35], [9.335, 9.504, 16.224], [3.975, 6.92, 21.776], [9.295, 9.636, 18.3], [0.489, 8.167, 23.361], [5.739, 9.313, 23.788], [2.237, 0.263, 22.274], [7.487, 9.64, 21.97], [2.225, 0.439, 20.128], [9.243, 8.23, 19.91], [3.986, 9.644, 21.976], [2.215, 9.605, 18.291], [0.487, 2.92, 23.38], [3.835, 1.806, 19.661], [9.238, 6.87, 23.728], [0.463, 1.661, 19.65], [9.237, 5.501, 22.26], [2.237, 5.507, 22.265], [4.172, 7.251, 19.69], [5.67, 0.937, 20.01], [5.74, 4.067, 23.799], [5.802, 8.463, 19.646], [1.965, 2.976, 19.493], [5.736, 6.873, 23.726], [0.489, 1.672, 21.793], [7.487, 2.918, 23.376], [0.534, 5.638, 18.19], [9.273, 0.48, 20.138], [9.236, 9.31, 23.786], [0.109, 2.74, 14.858], [8.762, 4.537, 18.142], [9.239, 0.257, 22.269], [0.499, 8.433, 18.157], [7.486, 6.914, 21.772], [2.539, 4.597, 18.462], [0.273, 0.368, 15.148], [4.01, 8.54, 17.879], [3.442, 7.176, 15.347], [1.844, 3.218, 15.058], [7.584, 0.458, 18.132], [0.572, 5.625, 16.395], [8.417, 3.406, 14.545], [0.846, 7.058, 15.468], [4.035, 1.453, 16.284], [4.709, 3.081, 16.195], [4.652, 7.113, 16.613], [7.341, 7.176, 13.472], [5.584, 5.692, 15.885], [4.443, 5.382, 13.841], [5.95, 8.241, 16.236], [9.391, 5.231, 16.165], [2.502, 1.612, 15.397], [2.312, 8.222, 19.823], [7.562, 3.536, 16.575], [8.035, 7.471, 15.75]]}, "structure_after_r2SCAN": {"cell_angstrom": [10.5, 10.5, 29.0], "elements": "O O Si Si Si Si O Si O O O Si O O O O O O O O Si Si Si Si O O O O O O O Si O O O O O O Si O Si O O O Si Si Si Si O O Si Si Si O O O Si O O O O O O Si Si Si O O O O O O Hf O O O Hf O Hf O O Hf Hf O Hf O O O O Hf O Hf Hf O O O O O O O O O O O O O O O O Hf O O Hf Hf O Hf O O O O Hf Hf Hf O Hf Hf Hf Hf O O O O O O Hf O O O O Hf Hf O O Hf La O O Al O Al La O Al O Al O O La O O O O O La", "tags": "01000011111001110101001001000010001001101101101111101111101100010011000011211122222122212221112211222121211111121222211212121221121122211211212111111111111111111111", "positions_angstrom": [[1.488, 1.186, 7.0], [3.801, 1.377, 10.06], [5.208, 3.607, 6.344], [2.001, 6.512, 8.565], [0.108, 1.765, 7.695], [2.524, 10.424, 6.774], [0.192, 3.921, 11.205], [8.35, 1.016, 12.088], [4.549, 2.504, 12.166], [1.91, 8.923, 13.68], [7.286, 2.243, 11.902], [10.142, 4.735, 7.995], [2.964, 9.984, 8.293], [9.885, 9.005, 9.931], [3.431, 0.029, 12.287], [8.492, 0.779, 13.654], [0.076, 7.246, 5.201], [9.637, 8.048, 12.366], [6.92, 10.474, 6.213], [1.749, 9.552, 16.08], [5.449, 0.636, 6.547], [6.545, 5.991, 6.486], [4.149, 7.547, 10.327], [3.738, 6.014, 6.209], [5.057, 3.62, 7.961], [6.065, 3.794, 10.288], [7.717, 6.801, 5.73], [5.443, 2.107, 5.868], [2.614, 6.814, 5.377], [1.752, 9.341, 5.843], [2.614, 7.225, 9.842], [5.653, 4.68, 9.024], [9.348, 0.839, 7.186], [1.266, 7.563, 7.569], [4.603, 9.118, 9.887], [9.539, 5.99, 7.174], [3.376, 6.123, 7.794], [3.808, 7.844, 11.968], [9.835, 5.205, 10.734], [9.103, 8.836, 6.316], [1.832, 8.236, 15.15], [0.376, 1.914, 9.3], [10.342, 3.314, 7.214], [9.844, 1.472, 11.618], [6.007, 3.221, 11.824], [9.23, 7.217, 6.13], [3.392, 1.507, 11.623], [8.218, 7.192, 12.116], [4.923, 6.104, 10.04], [9.186, 4.689, 9.318], [0.453, 2.348, 10.878], [4.172, 0.146, 9.172], [2.734, 9.057, 12.31], [8.679, 5.611, 11.804], [0.231, 6.577, 10.588], [1.488, 8.993, 11.276], [0.137, 8.148, 11.072], [7.96, 9.428, 8.41], [1.882, 2.05, 11.587], [7.866, 10.405, 10.989], [6.523, 4.466, 5.918], [3.907, 4.44, 5.782], [3.986, 0.092, 6.027], [8.271, 9.194, 9.985], [1.427, 7.761, 5.952], [8.323, 10.082, 6.984], [6.188, 4.281, 13.004], [7.656, 7.837, 10.688], [5.176, 6.732, 6.019], [1.083, 5.178, 8.605], [6.45, 5.825, 8.137], [5.37, 0.556, 8.166], [7.285, 2.078, 19.464], [3.79, 6.301, 17.825], [7.192, 4.725, 21.811], [1.516, 4.588, 16.356], [5.624, 10.038, 17.502], [7.066, 6.265, 17.839], [7.192, 8.506, 23.19], [0.197, 7.259, 21.608], [3.692, 4.73, 21.82], [5.443, 5.841, 22.094], [3.69, 8.509, 23.196], [8.87, 5.98, 19.849], [5.442, 0.597, 22.102], [0.192, 4.73, 21.82], [8.942, 1.96, 23.582], [4.02, 3.818, 18.59], [1.941, 1.965, 23.59], [3.692, 3.261, 23.214], [5.442, 1.962, 23.58], [0.176, 7.409, 19.513], [7.121, 7.496, 19.497], [2.011, 6.03, 19.95], [1.942, 9.657, 23.627], [1.942, 4.409, 23.633], [2.278, 4.405, 13.725], [0.236, 0.814, 17.827], [8.938, 4.405, 23.632], [0.195, 9.984, 21.81], [3.684, 2.011, 21.627], [5.426, 6.255, 20.029], [1.94, 7.214, 23.573], [3.261, 1.132, 17.769], [7.19, 2.007, 21.625], [9.205, 3.146, 18.858], [5.179, 0.815, 16.106], [6.747, 3.878, 18.891], [7.352, 8.791, 17.847], [5.501, 4.623, 17.285], [9.049, 9.73, 16.119], [3.68, 7.26, 21.61], [8.989, 9.942, 18.149], [0.194, 8.507, 23.195], [5.444, 9.653, 23.622], [1.942, 0.603, 22.108], [7.192, 9.98, 21.804], [1.939, 0.756, 19.949], [8.945, 8.546, 19.753], [3.69, 9.984, 21.81], [1.929, 9.9, 18.121], [0.192, 3.26, 23.214], [3.546, 2.106, 19.491], [8.943, 7.21, 23.562], [0.181, 1.962, 19.476], [8.942, 5.841, 22.094], [1.942, 5.847, 22.099], [3.882, 7.579, 19.539], [5.389, 1.26, 19.827], [5.445, 4.407, 23.633], [5.49, 8.804, 19.534], [1.683, 3.284, 19.312], [5.44, 7.213, 23.56], [0.194, 2.012, 21.627], [7.192, 3.258, 23.21], [0.276, 5.951, 18.025], [8.987, 0.809, 19.978], [8.941, 9.65, 23.62], [-0.193, 2.944, 14.772], [8.49, 4.853, 18.035], [8.944, 0.597, 22.103], [0.21, 8.746, 18.025], [7.19, 7.253, 21.606], [2.256, 4.908, 18.305], [0.015, 0.56, 15.022], [3.741, 8.846, 17.719], [3.144, 7.319, 15.263], [1.518, 3.44, 14.928], [7.314, 0.81, 17.966], [0.286, 5.874, 16.242], [8.143, 3.648, 14.49], [0.538, 7.293, 15.302], [3.8, 1.851, 16.121], [4.389, 3.55, 15.972], [4.386, 7.463, 16.479], [7.318, 7.213, 13.404], [5.406, 6.077, 15.825], [4.182, 5.313, 13.947], [5.623, 8.651, 16.048], [9.113, 5.458, 16.048], [2.268, 1.885, 15.254], [2.031, 8.549, 19.663], [7.23, 3.852, 16.486], [7.699, 7.725, 15.662]]}, "run_times": ["melt and quench of 2 cells with the learned potential PET-MAD, 64 runs (164 atoms): 2,289 to 4,539 s each on 4 vCPUs (AMD EPYC, Intel Xeon).", "r²SCAN relaxation, 128 runs (164 atoms): 127 to 995 s each on 16 vCPUs (AMD EPYC, Intel Xeon).", "HSE06 single point, 4 runs (164 atoms): 463 to 758 s each on 16 vCPUs (AMD EPYC)."]}